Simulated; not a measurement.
{"formula": "Sr4BiI5", "space_group": "C2/m", "property": "spin–orbit splittings at the band edges", "method": {"name": "r²SCAN with spin–orbit coupling", "program": "dft", "known_error": "In our tests on 11 semiconductors with no atom heavier than tellurium, r²SCAN's split-off energies were typically 5% under the measured ones (in Carrier and Wei, arXiv:cond-mat/0403409), while its gaps are usually too narrow, and its spin splittings have had only one test against measurement (Sakano et al., arXiv:1205.3005)."}, "notes": ["The bands, and so the gap, were made self-consistent with spin–orbit coupling, with no atom moved.", "The crystal has an inversion, which with time reversal keeps every level twofold, so no band's spins are split.", "Coordinates of k are in the reciprocal axes of the conventional cell.", "The remaining notes are on the crystal's structure and ground state.", "Without spin–orbit coupling, the gap in r²SCAN+rVV10 of a compound of Pb, Bi or Po can be far wider than the real one, as it is in PbTe and Bi₂Te₃.", "With spin–orbit coupling a gap in r²SCAN+rVV10 is usually too narrow, so it needn't be nearer the real one than the gap without."], "structure": {"cell": {"a": 20.584, "b": 4.78, "c": 9.294, "beta": 106.03}, "sites": [["Sr", "4i", 0.1651, 0, 0.1063], ["Sr", "4i", 0.4955, 0, 0.7559], ["Bi", "2a", 0, 0, 0], ["I", "2c", 0, 0, 0.5], ["I", "4i", 0.3322, 0, 0.1509], ["I", "4i", 0.3278, 0, 0.6485]], "relaxed_in": "r²SCAN+rVV10", "starting_structure": "a calculated one from the Open Quantum Materials Database"}, "values": {"r²SCAN_gap_without_the_coupling_eV": 1.68, "r²SCAN_gap_with_the_coupling_eV": 1.39, "valence_top_at": "Γ", "conduction_bottom_at": "zone-boundary point k = (1, 0, 0)", "valence_spin_splitting_meV": 0, "valence_spin_splitting_coefficient_α_eV_Å": 0, "conduction_spin_splitting_meV": 0, "conduction_spin_splitting_coefficient_α_eV_Å": 0}, "ground_state": {"method": "r²SCAN+rVV10", "program": "dft", "energy_above_hull_meV_per_atom": 7, "magnetic_order": "none"}, "notes_on_the_results": {"notes": ["Without the coupling, the valence edge at Γ has three levels within 693 meV. With it, the second pair of levels there lies 525 meV lower than the first, and the third 1.73 eV lower. The closest fit to one threefold level has a split-off energy of 1.38 eV. That doesn't count as a value, since levels so far apart may be unrelated, and fit by chance.", "Without the coupling, the conduction edge isn't a threefold level that lies clear of the other bands, so it gets no split-off energy."]}, "run_times": {"this_property": ["r²SCAN single point, 2 runs (10 atoms): 7 s (24 k-points) and 32 s (96 k-points) on 4 vCPUs.", "r²SCAN single point with band energies (10 atoms, 24 k-points, bands at 74 k-points): 14 s on 16 vCPUs (Intel Xeon).", "r²SCAN single point with band energies (10 atoms, 24 k-points, bands at 37 k-points): 30 s on 4 vCPUs (Intel Xeon).", "r²SCAN+SOC single point with band energies (10 atoms, 24 k-points, with a search for the band edges over many further k-points): 39 s on 16 vCPUs (Intel Xeon).", "Together these used 19 vCPU-minutes."]}}